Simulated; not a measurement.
{"formula": "Ag2Au2Al", "space_group": "Cmc2_1", "property": "electric field gradients and quadrupole couplings", "method": {"name": "r²SCAN", "program": "dft", "known_error": "These runs use's own PAW data, which differ from the ground state's."}, "notes": ["The gradients are for atoms at rest. Vzz is the tensor's principal value of largest size. A coupling is the size of eQVzz/h, for the isotope's tabulated quadrupole moment Q (Stone, IAEA, INDC(NDS)-0833, 2021). A site's number counts its element's sites in the structure's order.", "Spin–orbit coupling is left out, which can move the gradients at and beside Au. In our tests it moved some heavy elements' by next to nothing, and Bi's in Bi₂Se₃ by over half."], "caution": "Some of these results are doubtful; see the notes after them.", "structure": {"cell": {"a": 4.5, "b": 14.442, "c": 5.339}, "sites": [["Ag", "4a", 0, 0.0325, 0], ["Ag", "4a", 0, 0.2279, 0.0892], ["Au", "4a", 0, 0.1576, 0.5866], ["Au", "4a", 0, 0.3907, 0.7421], ["Al", "4a", 0, 0.42, 0.244]], "relaxed_in": "r²SCAN", "starting_structure": "a calculated one from the Alexandria database"}, "values": {"sites": {"Ag1": {"Vzz_1e21_V_per_m2": -2.25, "asymmetry": 0.15}, "Ag2": {"Vzz_1e21_V_per_m2": -2.81, "asymmetry": 0.57}, "Au1": {"Vzz_1e21_V_per_m2": 6.93, "asymmetry": 0.51, "Vzz_axis": "at 79° to its shortest bond (to Al)", "isotope": "197Au", "quadrupole_coupling_size_MHz": 91.7, "highest_NQR_line_MHz": 47.8}, "Au2": {"Vzz_1e21_V_per_m2": 15.8, "asymmetry": 0.33, "Vzz_axis": "at 65° to its shortest bond (to Al)", "isotope": "197Au", "quadrupole_coupling_size_MHz": 209, "highest_NQR_line_MHz": 106}, "Al": {"Vzz_1e21_V_per_m2": 1.83, "asymmetry": 0.13, "isotope": "27Al", "quadrupole_coupling_size_MHz": 6.48, "highest_NQR_line_MHz": 1.94}}}, "ground_state": {"method": "r²SCAN", "program": "dft", "energy_above_hull_meV_per_atom": 65, "magnetic_order": "none"}, "notes_on_the_results": {"notes": ["By Löwdin's projections in the DFT code, Au1's d orbitals hold 9.73 electrons, and dxy + dx²−y² − (dxz + dyz)/2 − dz² is −0.06, with z along the axis of Vzz; Au2's d orbitals hold 9.70 electrons, and dxy + dx²−y² − (dxz + dyz)/2 − dz² is +0.01, with z along the axis of Vzz. These counts move charge from anions to cations, so they compare only between sites with like neighbours, and to about 0.03 electron. A positive imbalance makes Vzz more positive, but uneven p orbitals, which aren't counted, often outweigh it.", "The gradient at Au1 and Au2 is less sure than the known error says. Those of linear gold(I) were 11 to 38% too small, and those of square-planar gold(III) up to 1.9 mm/s off, most of all where the measured one is near zero.", "At Ag1, Ag2 and Al, a coarser mesh of k-points may change the gradient by up to a quarter, or by 0.04 × 10²¹ V/m² where it is small."]}, "run_times": {"this_property": ["r²SCAN single point with electric field gradients (10 atoms, 2,340 k-points): 5.2 min on 4 vCPUs (Intel Xeon).", "r²SCAN single point with electric field gradients on a coarser k-mesh as a check (10 atoms, 1,152 k-points): 91 s on 4 vCPUs (Intel Xeon).", "r²SCAN single point (10 atoms, 540 k-points): 1.7 min on 4 vCPUs (Intel Xeon).", "Together these used 34 vCPU-minutes."]}}